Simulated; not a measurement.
{"formula": "InCr2Te4", "space_group": "Fd-3m", "property": "band gap", "method": {"name": "HSE06, without phonons or spin–orbit coupling", "program": "dft", "known_error": "In our tests HSE06 left no gap in two magnets that are measured to have one of about 1 eV or more."}, "notes": ["The calculation keeps the crystal's symmetry, so it could miss a gap that needs orbitals or charges to order, or atoms to pair.", "The remaining notes are on the crystal's structure and ground state.", "r²SCAN+rVV10 can give a metal moments that are too large, or that the real one lacks, and can choose the wrong order."], "values": {"band_gap_eV": 0.0}, "structure": {"origin_choice": 2, "cell": {"a": 11.738}, "sites": [["In", "8a", 0.125, 0.125, 0.125], ["Cr", "16d", 0.5, 0.5, 0.5], ["Te", "32e", 0.2641, 0.2641, 0.2641]], "relaxed_in": "r²SCAN+rVV10", "starting_structure": "a calculated one from the Alexandria database"}, "ground_state": {"method": "r²SCAN+rVV10", "program": "dft", "energy_above_hull_meV_per_atom": 21, "band_gap_eV": 0.0, "band_gap_with_spin_orbit_eV": 0.0, "magnetic_order": "ferromagnetic"}, "notes_on_the_results": {"notes": ["Neither spin has a gap at the Fermi level in HSE06."]}, "run_times": {"this_property": ["HSE06 single point with band energies, 2 runs (14 atoms, 4×4×4 k-mesh, bands at 3 k-points, spin-polarised): 68 to 74 s each on 32 vCPUs (AMD EPYC).", "PBEsol+U single point, 6 runs (14 atoms, 2×2×2 k-mesh, spin-polarised): 9 to 17 s each on 4 vCPUs (AMD EPYC), summing to 80 s.", "PBEsol+U search for the lowest filling of the orbitals (14 atoms, 2×2×2 k-mesh, spin-polarised, light settings): 9 s on 4 vCPUs (AMD EPYC).", "Together these used 82 vCPU-minutes."]}}